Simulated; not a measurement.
{"formula": "SrGa12O19", "space_group": "P6_3mc", "property": "relaxed structure and formation energy", "method": {"name": "r²SCAN", "program": "dft", "known_error": "On oxides and halides in our tests, it missed measured formation enthalpies by 0.07 eV per atom and volumes by 1% on average. Its competing phases and elements may have used any of our builds. Put on one zero, their energies agreed within 0.13 meV per atom in nine of ten, but about one magnetic run in fifty ended in another state."}, "notes": ["A learned potential took the relaxation's first steps, and DFT finished it. No distortion of lower symmetry was looked for, except any that an order of spins or orbitals brings, so the crystal may be unstable against one.", "The hull is built from a list of measured and predicted phases of these elements, in the same method. Most of those were relaxed by a learned potential and then loosely by DFT, which in a few left the potential's cell as it was.", "A label such as Ga1 counts that element's sites, in the structure's order.", "The formation energy is relative to fcc Sr (ferromagnetic in r²SCAN, unlike the real metal; the moments lower that metal by about 8 meV per Sr atom), α-Ga and O₂ molecules.", "Our list of phases has no other structure of this formula, so none was compared.", "The relaxed crystal is itself among the listed phases, one from the Materials Project.", "The gap in r²SCAN is typically 20 to 30% too narrow, by our tests."], "structure": {"cell": {"a": 5.797, "c": 22.816}, "sites": [["Sr", "2b", "1/3", "2/3", -0.0005], ["Ga", "2a", 0, 0, 0.0074], ["Ga", "2a", 0, 0, 0.251], ["Ga", "2b", "1/3", "2/3", 0.2781], ["Ga", "2b", "1/3", "2/3", 0.4409], ["Ga", "2b", "1/3", "2/3", 0.5609], ["Ga", "2b", "1/3", "2/3", 0.7237], ["Ga", "6c", 0.1678, 0.8322, 0.8605], ["Ga", "6c", 0.1688, 0.8312, 0.1418], ["O", "2a", 0, 0, 0.1003], ["O", "2a", 0, 0, 0.3996], ["O", "2b", "1/3", "2/3", 0.1956], ["O", "2b", "1/3", "2/3", 0.8061], ["O", "6c", 0.1552, 0.8448, 0.698], ["O", "6c", 0.1557, 0.8443, 0.3029], ["O", "6c", 0.1821, 0.8179, 0.5014], ["O", "6c", 0.4955, 0.5045, 0.1009], ["O", "6c", 0.4956, 0.5044, 0.9011]], "relaxed_in": "r²SCAN", "before_relaxation": {"source": "a calculated one from the Materials Project", "space_group": "P6_3mc", "cell": {"a": 5.876, "c": 23.133}, "sites": [["Sr", "2b", "1/3", "2/3", 0], ["Ga", "2a", 0, 0, 0.008], ["Ga", "2a", 0, 0, 0.2511], ["Ga", "2b", "1/3", "2/3", 0.2782], ["Ga", "2b", "1/3", "2/3", 0.4402], ["Ga", "2b", "1/3", "2/3", 0.5609], ["Ga", "2b", "1/3", "2/3", 0.7237], ["Ga", "6c", 0.1677, 0.8323, 0.8605], ["Ga", "6c", 0.169, 0.831, 0.1418], ["O", "2a", 0, 0, 0.1004], ["O", "2a", 0, 0, 0.3996], ["O", "2b", "1/3", "2/3", 0.1957], ["O", "2b", "1/3", "2/3", 0.8059], ["O", "6c", 0.1552, 0.8448, 0.698], ["O", "6c", 0.1557, 0.8443, 0.303], ["O", "6c", 0.1819, 0.8181, 0.5013], ["O", "6c", 0.495, 0.505, 0.1006], ["O", "6c", 0.4953, 0.5047, 0.9011]]}}, "values": {"formation_energy_eV_per_atom": -2.172, "energy_above_hull_meV_per_atom": 0, "cohesive_energy_eV_per_atom": 4.98, "band_gap_eV": 2.89, "gap_is_direct": true, "least_direct_gap_eV": 2.89, "density_g_per_cm3": 6.14, "volume_Å3_per_atom": 10.38, "magnetic_order": "none", "dimensions_of_bonding": 3, "is_polar": true, "nearest_neighbours_Å": {"Ga–O": 1.83, "Sr–O": 2.77}, "neighbours": {"Sr": "12 O (3 at 2.77, 3 at 2.83 and 6 at 2.90 Å) [SrO₁₂ anticuboctahedron]", "Ga1": "5 O (3 at 1.83, 1 at 2.12 and 1 at 2.46 Å)", "Ga2, Ga5, Ga7 and Ga8": "6 O at 1.89 to 2.09 Å [GaO₆ octahedron, uneven bonds, angles 80 to 100°]", "Ga3 and Ga6": "4 O at 1.87 to 1.88 Å [GaO₄ tetrahedron]", "Ga4": "6 O (3 at 1.94 and 3 at 2.05 Å) [GaO₆ octahedron, angles 80 to 100°]", "O1, O5 and O6": "4 Ga at 1.87 to 2.12 Å", "O2": "4 Ga (3 at 1.91 and 1 at 2.46 Å)", "O3 and O4": "4 Ga at 1.88 to 2.07 Å", "O7": "3 Ga (1 at 1.83, 1 at 2.04 and 1 at 2.05 Å) and 2 Sr at 2.90 Å", "O8 and O9": "3 Ga at 1.89 to 1.95 Å and 1 Sr at 2.77 to 2.83 Å"}, "shortest_distances_of_other_pairs_Å": {"Ga–Ga": 2.74, "Sr–Ga": 3.35}, "lowest_mixture_of_other_formulas": [{"formula": "Ga2O3", "space_group": "C2/m", "share_of_atoms": 0.781, "formation_energy_eV_per_atom": -2.087, "structure_is_from": "the Materials Project"}, {"formula": "SrGa2O4", "space_group": "P2_1/c", "share_of_atoms": 0.219, "formation_energy_eV_per_atom": -2.46, "structure_is_from": "the Materials Project"}], "energy_above_that_mixture_meV_per_atom": -3}, "notes_on_the_results": {"notes": ["Through its 12 O, Sr shares faces with 6 Ga, edges with 9 Ga, and corners with 6 Sr. Through its 4 to 6 O, each Ga shares faces with 0 to 3 Sr and 0 to 1 Ga, edges with 0 to 3 Sr and 0 to 6 Ga, and corners with 6 to 12 Ga (Ga–O–Ga 118 to 142°).", "No moments survive from a start with parallel spins.", "The band gap is direct, at Γ."]}, "run_times": {"relaxation_and_ground_state": ["The learned potential PET-MAD, first guess at the structure, which DFT may not use (64 atoms): 22 s on 4 vCPUs (AMD EPYC).", "r²SCAN single point, 2 runs (64 atoms): 73 s (16 k-points, spin-polarised) and 84 s (98 k-points) on 4 vCPUs (Intel Xeon).", "r²SCAN relaxation (64 atoms, 16 k-points, 5 steps): 36 s on 16 vCPUs (Intel Xeon).", "r²SCAN single point with band energies, 2 runs (64 atoms, 16 k-points): 33 s (bands at 3 k-points) and 79 s (bands at 26 k-points) on 4 vCPUs.", "Together these used 29 vCPU-minutes."]}}